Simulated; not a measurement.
{"formula": "La3Rh2Ag2Ge4", "space_group": "Immm", "property": "plasma frequency and Fermi velocity", "method": {"name": "r²SCAN", "program": "The DFT code and BoltzTraP2 26.3.1", "known_error": "In our tests on 28 metals, its plasma frequencies missed the measured ones by 13% in the median and were mostly too high, most of all in the magnets Fe and FeSn, at 1.7 and 2.6 times the measured."}, "notes": ["BoltzTraP2 interpolated the bands from 410 irreducible k-points. The sums over the Fermi surface are at 300 K, without spin–orbit coupling. The plasma frequency is Drude's, unscreened. All electrons are taken to have one mean free path λ, which isn't calculated. Correlations that make electrons heavier are left out."], "values": {"plasma_frequency_eV": 3.06, "rms_fermi_velocity_1e5_m_per_s": 3.63, "resistivity_times_mean_free_path_1e-16_ohm_m2": 20.3, "lowest_plasma_frequency_eV": 2.87, "highest_plasma_frequency_eV": 3.26, "resistivity_times_mean_free_path_along_best_axis_1e-16_ohm_m2": 17.5, "resistivity_times_mean_free_path_along_worst_axis_1e-16_ohm_m2": 24.3}, "structure": {"cell": {"a": 4.22, "b": 4.357, "c": 25.788}, "sites": [["La", "2a", 0, 0, 0], ["La", "4j", 0.5, 0, 0.3476], ["Rh", "4i", 0, 0, 0.2502], ["Ag", "4j", 0.5, 0, 0.0991], ["Ge", "4i", 0, 0, 0.4513], ["Ge", "4j", 0.5, 0, 0.2001]], "relaxed_in": "r²SCAN", "starting_structure": "a calculated one from the Open Quantum Materials Database"}, "ground_state": {"method": "r²SCAN", "program": "dft", "energy_above_hull_meV_per_atom": 36, "magnetic_order": "none"}, "notes_on_the_results": {"notes": ["The plasma frequency is 3.26 eV along a, 3.05 along c and 2.87 along b, with a root mean square of 3.06. On their own k-mesh, these sums have 0.59 states per eV and atom at the Fermi level.", "The resistivity times λ is 17.5 × 10⁻¹⁶ Ω m² along a, 20.3 along b and 24.3 along c, with a harmonic mean of 20.3."]}, "run_times": {"this_property": ["r²SCAN single point with band energies, 5 runs (11 atoms, 200 k-points): from 14 s (bands at 75 k-points) to 36 s (bands at 320 k-points) on 16 vCPUs (AMD EPYC), summing to 2.1 min.", "BoltzTraP2, band interpolation and Boltzmann transport, 3 runs (11 atoms, 9 bands): from 3 s (75 irreducible k-points) to 4 s (410 irreducible k-points) on 4 vCPUs (Intel Xeon), summing to 10 s.", "Together these used 35 vCPU-minutes."]}}